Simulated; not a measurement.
{"material": "amorphous SiO₂/largely crystalline HfO₂ with an oxide layer of 50% Ag and 50% Ge", "family": "dipole layers between amorphous silica and largely crystalline hafnia", "design": {"dopant": "Ag", "codopant": "Ge", "share": 50}, "added_cations_1e14_per_cm2": {"Ag": 3.63, "Ge": 3.63}, "method": "Learned potentials made this structure. NEP89 quenched the two films, and PET-MAD relaxed them, and then, with every mass set to 25 u, melted the middle of the stack at 5000 K, held it at 3200 K for 4.5 ps, cooled it to 1400 K in 9 ps and then to 100 K, and relaxed it. r²SCAN at 500 eV (PAW, Γ point, dipole correction) then relaxed it for up to 12 steps, towards 0.12 eV/Å. Atoms tagged 0 stayed where the potentials put them, and those tagged 2 moved as one body. The undoped stacks' and crystalline oxides' values were calculated beforehand in the DFT code, with the same PAW files. A threshold shift is the vacuum step of a blank, which is the same stack with a layer of HfO₂, less this stack's.", "check_against_measurements": "This method missed its check: for six elements, differences between mean shifts were 0.32 V off, where 0.25 was allowed and predicting no change gives 0.44. That supports a large change's direction, and not its size. The other quantities are unchecked. No measured shift was compared for Ag. No measured shift was compared for Ge.", "limits": "There is no silicon channel, gate metal or fixed charge, and the layer was put at the interface by hand. The potentials have no explicit long-range electrostatics. PET-MAD's energies favour large dipoles more than r²SCAN's do, so it probably exaggerates differences between layers. The slab's free faces can set its gap. The melt's height is fixed by an assumed volume for each oxide, which the added thickness mostly repeats.", "note": "This is one small glass. Its step scatters from glass to glass by 0.6 to 1.2 V, depending on the layer, so only the mean of many is a prediction. A state's shares are as the DFT code divides it among the atoms, and another division would give other shares.", "zero_of_the_shifts": "The blank only adds HfO₂ to HfO₂, which should shift nothing, yet its vacuum step lies 0.26 ± 0.05 V from that of the stack with no layer, for an unknown cause. So the zero of these shifts is unsure by about that much, and those from the blank were mostly more negative than the measured ones.", "threshold_shift_of_all_cells_V": {"mean": -0.768, "standard_error": 0.079, "cells": 123, "mean_from_the_stack_with_no_layer": -0.512}, "r2SCAN": {"vacuum_step_hafnia_less_silica_eV": 0.439, "slab_gap_eV": 2.452, "highest_filled_state_shares": {"O": 0.45, "Si": 0.0, "Hf": 0.04, "Ag": 0.51, "Ge": 0.0}, "lowest_empty_state_shares": {"O": 0.53, "Si": 0.07, "Hf": 0.04, "Ag": 0.28, "Ge": 0.07}, "threshold_shift_V": -1.939, "largest_force_left_eV_per_angstrom": 0.105, "dopants": {"Ag": {"effective_coordination_number": 3.24, "oxygen_bond_angstrom": 2.311, "share_of_its_oxygens_on_Si": 0.54, "share_of_its_oxygens_on_Hf": 0.62}, "Ge": {"effective_coordination_number": 3.98, "oxygen_bond_angstrom": 1.753, "share_of_its_oxygens_on_Si": 0.21, "share_of_its_oxygens_on_Hf": 0.64}}, "Si_O_Si_bridges": 42, "oxygens_on_one_Si": 11, "O_O_bonds": 0}, "structure_from_the_learned_potentials": {"cell_angstrom": [10.5, 10.5, 29.0], "elements": "O Si O O O O Si O O O Si O O O Si O O Si O Si O Si O O O Si O Si Si O Si Si O O O O Si O O O O O Si O O O O O Si Si Si Si O O O O O O O O Si O O Si Si Si O O Si O Si O O Hf O Hf Hf Hf Hf O Hf O Hf Hf O O Hf O Hf O Hf O Hf O O Hf O O O Hf O Hf O O O O O O O O O O Hf O O O O O O O O O O O Hf Hf Hf O Hf O O Hf O O O O Hf O Hf O Hf O O O Ag O Ge O O O O O Ge O O Ag Ag O O Ag Ge Ge", "tags": "010100001001101001000101011101000010001111011110110101011011111010010011112211221221121212112222111112212221122121222111122212211112121112222121111111111111111111", "positions_angstrom": [[2.121, 7.28, 5.356], [6.647, 8.876, 10.038], [10.264, 1.556, 8.091], [7.002, 3.293, 13.392], [2.691, 8.242, 7.846], [8.355, 8.876, 6.911], [4.831, 10.38, 6.24], [0.05, 10.174, 6.13], [8.151, 6.27, 16.246], [6.27, 8.581, 8.479], [0.687, 0.964, 6.868], [2.76, 9.105, 10.708], [1.484, 2.399, 9.977], [10.127, 7.461, 5.727], [2.415, 7.554, 11.084], [0.096, 8.623, 8.143], [5.405, 4.219, 6.506], [4.535, 5.302, 10.195], [1.073, 3.748, 7.696], [0.381, 2.865, 8.85], [3.674, 9.359, 5.662], [9.413, 4.372, 11.079], [3.021, 3.514, 5.833], [7.188, 7.449, 10.641], [0.8, 4.905, 5.372], [6.828, 4.469, 12.236], [7.848, 3.986, 11.084], [6.663, 1.742, 14.069], [0.868, 6.426, 5.94], [5.46, 4.748, 11.422], [1.425, 3.586, 6.121], [3.498, 0.993, 8.463], [4.831, 1.484, 5.766], [4.603, 10.494, 7.832], [7.726, 10.02, 10.574], [6.742, 6.724, 6.749], [9.913, 8.779, 6.681], [4.023, 2.496, 8.065], [3.597, 1.05, 10.121], [1.234, 1.319, 13.227], [9.388, 0.779, 12.414], [9.418, 6.022, 11.402], [6.857, 8.356, 6.993], [3.435, 4.117, 9.964], [1.608, 7.634, 12.479], [9.915, 3.916, 9.612], [3.737, 6.611, 10.803], [1.055, 6.288, 7.559], [2.887, 2.785, 10.678], [8.172, 7.039, 11.891], [1.317, 7.613, 8.449], [9.308, 7.521, 16.08], [0.813, 2.128, 5.718], [10.185, 7.094, 14.701], [2.126, 0.716, 7.61], [6.982, 0.482, 13.03], [9.938, 2.599, 14.594], [6.137, 9.443, 5.997], [7.408, 1.457, 15.499], [1.33, 7.139, 9.968], [3.919, 10.124, 11.143], [10.194, 3.412, 12.155], [3.224, 2.781, 12.19], [5.452, 5.758, 7.12], [8.149, 10.208, 12.156], [3.242, 7.932, 6.328], [4.287, 6.706, 6.513], [5.286, 9.436, 10.693], [4.372, 2.923, 6.522], [5.309, 5.519, 8.726], [10.325, 2.047, 13.083], [8.486, 8.566, 12.543], [4.38, 2.168, 19.151], [0.89, 5.755, 18.304], [2.56, 3.264, 21.623], [4.31, 4.678, 22.108], [4.231, 5.837, 18.338], [9.516, 3.132, 19.412], [4.31, 9.925, 22.122], [6.064, 5.79, 21.828], [5.93, 8.694, 19.45], [9.559, 3.26, 21.626], [0.81, 4.675, 22.108], [2.575, 8.363, 19.51], [4.475, 4.554, 19.982], [2.56, 0.538, 21.826], [9.529, 8.348, 19.513], [4.309, 8.551, 23.594], [3.168, 1.549, 13.855], [7.806, 3.302, 23.581], [7.923, 0.48, 17.327], [0.771, 7.184, 19.76], [9.561, 2.009, 23.21], [2.559, 8.512, 21.638], [4.306, 3.306, 23.579], [0.811, 9.923, 22.122], [2.386, 5.75, 14.017], [9.72, 1.82, 17.58], [3.447, 0.26, 15.453], [0.518, 2.933, 16.378], [8.532, 8.92, 15.963], [7.812, 4.676, 22.112], [0.81, 6.11, 23.639], [7.769, 9.414, 20.093], [4.31, 0.867, 23.639], [6.057, 3.265, 21.624], [6.058, 8.513, 21.639], [0.736, 0.325, 16.132], [7.886, 4.237, 20.034], [0.811, 0.866, 23.64], [0.813, 3.304, 23.579], [2.585, 6.994, 17.943], [2.56, 7.257, 23.218], [6.278, 4.702, 17.961], [7.816, 6.109, 23.642], [9.56, 0.532, 21.831], [6.062, 0.538, 21.828], [0.847, 9.68, 19.977], [0.661, 4.452, 19.966], [2.59, 4.561, 18.339], [0.695, 1.886, 19.842], [9.561, 5.788, 21.824], [9.558, 8.509, 21.637], [4.31, 6.111, 23.638], [6.118, 3.24, 19.525], [7.809, 9.923, 22.124], [6.06, 2.014, 23.209], [6.345, 9.989, 17.896], [2.541, 2.978, 19.495], [7.511, 1.95, 18.756], [2.395, 3.076, 15.1], [2.561, 2.014, 23.208], [4.269, 9.731, 19.963], [2.559, 5.79, 21.823], [2.134, 8.3, 15.222], [1.87, 2.133, 17.671], [0.682, 0.487, 18.37], [7.81, 0.864, 23.644], [9.562, 7.256, 23.218], [0.81, 8.551, 23.594], [6.062, 7.259, 23.219], [9.949, 4.251, 17.764], [7.805, 8.55, 23.595], [4.182, 5.169, 16.24], [4.523, 0.802, 17.429], [1.133, 4.967, 16.243], [1.376, 7.167, 14.152], [10.196, 7.359, 17.438], [9.442, 9.919, 18.231], [8.061, 6.956, 19.109], [3.864, 0.104, 12.619], [7.336, 5.943, 12.835], [2.703, 4.787, 15.449], [5.807, 7.251, 17.784], [5.106, 1.993, 14.356], [5.471, 3.232, 16.278], [9.702, 10.182, 14.594], [4.314, 7.26, 19.777], [2.321, 9.686, 17.85], [8.626, 4.434, 15.03], [7.228, 6.219, 17.774], [2.163, 9.806, 16.076]]}, "structure_after_r2SCAN": {"cell_angstrom": [10.5, 10.5, 29.0], "elements": "O Si O O O O Si O O O Si O O O Si O O Si O Si O Si O O O Si O Si Si O Si Si O O O O Si O O O O O Si O O O O O Si Si Si Si O O O O O O O O Si O O Si Si Si O O Si O Si O O Hf O Hf Hf Hf Hf O Hf O Hf Hf O O Hf O Hf O Hf O Hf O O Hf O O O Hf O Hf O O O O O O O O O O Hf O O O O O O O O O O O Hf Hf Hf O Hf O O Hf O O O O Hf O Hf O Hf O O O Ag O Ge O O O O O Ge O O Ag Ag O O Ag Ge Ge", "tags": "010100001001101001000101011101000010001111011110110101011011111010010011112211221221121212112222111112212221122121222111122212211112121112222121111111111111111111", "positions_angstrom": [[2.121, 7.28, 5.356], [6.619, 8.8, 10.035], [10.264, 1.556, 8.091], [6.898, 3.155, 13.299], [2.691, 8.242, 7.846], [8.355, 8.876, 6.911], [4.831, 10.38, 6.24], [0.05, 10.174, 6.13], [7.953, 6.038, 16.024], [6.27, 8.581, 8.479], [0.687, 0.964, 6.868], [2.734, 9.059, 10.589], [1.474, 2.398, 9.974], [10.127, 7.461, 5.727], [2.392, 7.53, 11.05], [0.096, 8.623, 8.143], [5.405, 4.219, 6.506], [4.507, 5.285, 10.182], [1.073, 3.748, 7.696], [0.381, 2.865, 8.85], [3.674, 9.359, 5.662], [9.355, 4.313, 11.038], [3.021, 3.514, 5.833], [7.106, 7.353, 10.626], [0.8, 4.905, 5.372], [6.776, 4.375, 12.197], [7.794, 3.917, 11.027], [6.572, 1.588, 13.952], [0.868, 6.426, 5.94], [5.416, 4.689, 11.385], [1.425, 3.586, 6.121], [3.498, 0.993, 8.463], [4.831, 1.484, 5.766], [4.603, 10.494, 7.832], [7.735, 9.918, 10.478], [6.742, 6.724, 6.749], [9.913, 8.779, 6.681], [4.023, 2.496, 8.065], [3.582, 1.016, 10.102], [1.2, 1.212, 12.987], [9.33, 0.685, 12.266], [9.363, 5.956, 11.359], [6.857, 8.356, 6.993], [3.39, 4.114, 9.946], [1.586, 7.653, 12.431], [9.872, 3.898, 9.562], [3.721, 6.594, 10.785], [1.055, 6.288, 7.559], [2.866, 2.787, 10.691], [8.108, 6.945, 11.87], [1.317, 7.613, 8.449], [9.109, 7.289, 15.879], [0.813, 2.128, 5.718], [9.994, 6.936, 14.478], [2.126, 0.716, 7.61], [6.894, 0.383, 12.86], [9.854, 2.362, 14.452], [6.137, 9.443, 5.997], [7.337, 1.235, 15.338], [1.31, 7.082, 9.943], [3.887, 10.063, 11.07], [10.134, 3.323, 12.076], [3.261, 2.73, 12.181], [5.452, 5.758, 7.12], [8.106, 10.114, 12.065], [3.242, 7.932, 6.328], [4.287, 6.706, 6.513], [5.266, 9.386, 10.662], [4.372, 2.923, 6.522], [5.309, 5.519, 8.726], [10.277, 1.915, 12.935], [8.424, 8.482, 12.478], [4.194, 1.854, 18.985], [0.692, 5.477, 18.104], [2.365, 2.926, 21.407], [4.116, 4.34, 21.893], [4.031, 5.554, 18.126], [9.329, 2.822, 19.213], [4.115, 9.587, 21.907], [5.87, 5.452, 21.613], [5.734, 8.392, 19.235], [9.364, 2.922, 21.411], [0.615, 4.337, 21.893], [2.384, 8.057, 19.317], [4.264, 4.239, 19.747], [2.365, 0.2, 21.611], [9.334, 8.043, 19.309], [4.114, 8.213, 23.378], [3.069, 1.376, 13.782], [7.611, 2.964, 23.366], [7.75, 0.179, 17.153], [0.564, 6.87, 19.568], [9.366, 1.671, 22.995], [2.364, 8.174, 21.423], [4.112, 2.968, 23.364], [0.616, 9.585, 21.907], [2.113, 5.496, 13.765], [9.569, 1.533, 17.377], [3.304, -0.02, 15.267], [0.387, 2.684, 16.241], [8.328, 8.684, 15.768], [7.617, 4.338, 21.896], [0.615, 5.772, 23.424], [7.576, 9.094, 19.866], [4.116, 0.529, 23.423], [5.862, 2.927, 21.409], [5.863, 8.175, 21.423], [0.606, 0.022, 15.916], [7.694, 3.921, 19.817], [0.616, 0.527, 23.425], [0.618, 2.966, 23.364], [2.38, 6.702, 17.764], [2.366, 6.918, 23.002], [6.095, 4.408, 17.739], [7.621, 5.771, 23.427], [9.365, 0.194, 21.616], [5.867, 0.2, 21.613], [0.657, 9.36, 19.761], [0.493, 4.131, 19.743], [2.393, 4.252, 18.064], [0.512, 1.574, 19.643], [9.367, 5.45, 21.609], [9.363, 8.171, 21.422], [4.115, 5.773, 23.422], [5.927, 2.932, 19.325], [7.614, 9.585, 21.909], [5.866, 1.675, 22.994], [6.165, 9.69, 17.677], [2.362, 2.702, 19.285], [7.334, 1.645, 18.569], [2.268, 2.872, 14.996], [2.366, 1.676, 22.992], [4.078, 9.419, 19.743], [2.364, 5.452, 21.608], [2.029, 7.949, 15.167], [1.716, 1.818, 17.485], [0.509, 0.184, 18.176], [7.616, 0.526, 23.428], [9.367, 6.918, 23.002], [0.616, 8.213, 23.378], [5.867, 6.921, 23.004], [9.756, 3.969, 17.561], [7.611, 8.212, 23.38], [3.978, 5.034, 15.988], [4.364, 0.542, 17.252], [0.908, 4.767, 16.018], [1.204, 6.968, 14.006], [10.01, 7.1, 17.219], [9.264, 9.635, 18.039], [7.904, 6.621, 18.892], [3.805, -0.021, 12.553], [7.288, 5.839, 12.801], [2.489, 4.614, 15.246], [5.624, 6.96, 17.584], [5.015, 1.807, 14.255], [5.21, 3.03, 16.125], [9.507, 10.02, 14.47], [4.125, 6.949, 19.571], [2.176, 9.411, 17.671], [8.477, 4.101, 15.049], [7.042, 5.929, 17.56], [2.036, 9.512, 15.908]]}, "run_times": ["melt and quench of 2 cells with the learned potential PET-MAD, 64 runs (162 atoms): 2,078 to 6,622 s each on 4 vCPUs (AMD EPYC, Intel Xeon).", "r²SCAN relaxation, 127 runs (162 atoms): 109 to 910 s each on 16 vCPUs (AMD EPYC, Intel Xeon).", "HSE06 single point, 3 runs (162 atoms): 580 to 706 s each on 16 vCPUs (AMD EPYC)."]}